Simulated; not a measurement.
{"formula": "PbTaSe2", "space_group": "P-6m2", "property": "relaxed structure and ground state", "method": {"name": "PBE0", "program": "dft", "in_general": "The crystal is relaxed with density functional theory in a plane-wave PAW code, using PBE0, a hybrid functional with a quarter of exact exchange, with spin. DFT starts from a learned potential's guess (PET-MAD or PET-OMat) where that lies near the starting structure, and from the starting structure too where the guess goes far. A few collinear magnetic orders are tried wherever a moment survives, and the relaxation keeps the starting symmetry unless such an order lowers it. All this is at 0 K, for perfectly ordered crystals, without zero-point energy, spin–orbit coupling, a Hubbard U or long-range dispersion forces. Here r²SCAN relaxes each crystal first and searches its magnetic orders. PBE0 then relaxes it again on a coarser k-mesh, and its energy is corrected to the usual mesh by the change that r²SCAN shows between the two. In HSE06, where we tested it, that leaves an error of about 2 meV per atom in an insulator, and up to 20 in a metal. Where both functionals give a crystal no moments and a gap of over 0.15 eV, and r²SCAN shows that the coarser mesh displaces its structure, that is corrected in the same way."}, "notes": ["PBE0 began from r²SCAN's result, and ran on a coarser k-mesh. Its energy is corrected to the usual mesh by the change that r²SCAN shows between the two, which in a metal leaves it uncertain by 5 to 20 meV per atom."], "values": {"volume_Å3_per_atom": 24.2, "density_g_per_cm3": 9.37, "formation_energy_eV_per_atom": -0.776, "band_gap_eV": 0.0, "magnetic_order": "ferromagnetic", "net_spin_moment_μB_per_formula_unit": 0.19, "largest_atomic_spin_moment_μB": 0.09}, "structure": {"cell": {"a": 3.447, "c": 9.41}, "sites": [["Pb", "1a", 0, 0, 0], ["Ta", "1d", "1/3", "2/3", 0.5], ["Se", "2g", 0, 0, 0.3245]], "relaxed_in": "PBE0", "starting_structure": "a measured one from the Crystallography Open Database", "before_relaxation": {"space_group": "P-6m2", "cell": {"a": 3.44, "c": 9.35}, "sites": [["Pb", "1a", 0, 0, 0], ["Ta", "1d", "1/3", "2/3", 0.5], ["Se", "2g", 0, 0, 0.31]]}}, "measured": ["Measured at an unlisted temperature: a = 3.440 Å and c = 9.350 Å (Physica B and C (Netherland) 99, 121, 1980; COD 1537921). The relaxed volume is 1.1% larger. In the measured cell, the relaxed fractional coordinates put every atom within 0.14 Å of its measured place. One Pb atom's 2 nearest Se in the measured crystal lie at a mean of 2.90 Å, and in the relaxed one the same atoms lie at a mean of 3.05 Å. One Ta atom's 6 nearest Se in the measured crystal lie at a mean of 2.66 Å, and in the relaxed one the same atoms lie at a mean of 2.59 Å. Either the calculation or the measurement may be at fault, since published coordinates are often much less sure than the cell."], "notes_on_the_results": {"notes": ["Relaxed PbTaSe₂: space group P-6m2, 4 atoms in the primitive cell, 24.20 Å³ per atom, 9.37 g/cm³", "Neighbours: Pb has 2 Se at 3.05 Å (180° apart) and 6 Pb at 3.45 Å. Ta has 6 Se at 2.59 Å and 6 Ta at 3.45 Å [TaSe₆ trigonal prism]. Se has 3 Ta at 2.59 Å and 1 Pb at 3.05 Å.", "DFT ends in this structure both from the starting structure and from a learned potential's guess. Those two relaxations were in r²SCAN, from whose result PBE0 went on.", "Formation energy: −0.776 eV per atom, from fcc Pb (space group Fm-3m), bcc Ta (space group Im-3m) and trigonal Se (space group P3_121).", "Magnetism: ferromagnetic, with a net moment of 0.19 μB per formula unit (μ₀M = 0.023 T). The moments within atomic spheres, whose radii are about 0.4 of each atom's shortest bond and so grow with it, are Ta 0.09 μB. r²SCAN gives smaller moments or none. These came from a start with parallel high spins in PBE0, which ended 3 meV per atom below its run from r²SCAN's state, before any atom moved. Opposed spins of that size weren't tried, so they may lie lower.", "r²SCAN had relaxed the crystal to 24.51 Å³ per atom.", "Band gap (PBE0): none, so it is a metal."]}, "run_times": {"this_calculation": ["r²SCAN single point, 10 runs (4 atoms): from 7 s (400 k-points, light settings) to 32 s (2,527 k-points, spin-polarised) on 4 vCPUs (AMD EPYC), summing to 2.4 min.", "r²SCAN relaxation, 2 runs (4 atoms, 5 steps): 8 s (192 k-points) and 15 s (484 k-points) on 4 vCPUs (AMD EPYC).", "r²SCAN relaxation (4 atoms, 2,527 k-points, 5 steps): 16 s on 16 vCPUs (AMD EPYC).", "PBE0 single point, 4 runs (4 atoms, 324 k-points): from 33 s to 64 s (spin-polarised) on 16 vCPUs (AMD EPYC), summing to 3.1 min.", "PBEsol+U single point, 2 runs (4 atoms, 50 k-points, spin-polarised): 5 s each on 4 vCPUs (AMD EPYC).", "PBEsol+U search for the lowest filling of the orbitals (4 atoms, 50 k-points, spin-polarised, light settings): 38 s on 4 vCPUs (AMD EPYC).", "PBE0 relaxation, 2 runs (4 atoms, 324 k-points, 5 steps): 2.1 min and 4.7 min (spin-polarised) on 16 vCPUs (AMD EPYC).", "Together these used 3.0 vCPU-hours."]}}